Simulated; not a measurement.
{"formula": "SrHfWO6", "space_group": "P-31c", "property": "relaxed structure and formation energy", "method": {"name": "r²SCAN", "program": "dft", "known_error": "On oxides and halides in our tests, it missed measured formation enthalpies by 0.07 eV per atom and volumes by 1% on average. Its competing phases and elements may have used any of our builds. Put on one zero, their energies agreed within 0.13 meV per atom in nine of ten, but about one magnetic run in fifty ended in another state."}, "notes": ["A learned potential took the relaxation's first steps, and DFT finished it. No distortion of lower symmetry was looked for, except any that an order of spins or orbitals brings, so the crystal may be unstable against one.", "The values with spin–orbit coupling rest on a further run, with no atom moved. All the others leave it out.", "The hull is built from a list of measured and predicted phases of these elements, in the same method. Most of those were relaxed by a learned potential and then loosely by DFT, which in a few left the potential's cell as it was.", "In our tests the cohesive energies of 22 transition metals missed by 0.4 eV per atom on average, and a compound carries its elements' errors in proportion.", "The formation energy is relative to fcc Sr (ferromagnetic in r²SCAN, unlike the real metal; the moments lower that metal by about 8 meV per Sr atom), hcp Hf, bcc W and O₂ molecules.", "Our list of phases has no other structure of this formula, so none was compared.", "In a wide-gap oxide of Ti, V, Nb, Ta, Mo or W, the gap in r²SCAN is typically 0 to 15% below the measured edge of absorption, by our tests."], "structure": {"cell": {"a": 5.354, "c": 10.536}, "sites": [["Sr", "2b", 0, 0, 0], ["Hf", "2c", "1/3", "2/3", 0.25], ["W", "2d", "2/3", "1/3", 0.25], ["O", "12i", 0.021, 0.3894, 0.6467]], "relaxed_in": "r²SCAN", "before_relaxation": {"source": "a calculated one from the Alexandria database", "space_group": "P-31c", "cell": {"a": 5.411, "c": 10.687}, "sites": [["Sr", "2b", 0, 0, 0], ["Hf", "2c", "1/3", "2/3", 0.25], ["W", "2d", "2/3", "1/3", 0.25], ["O", "12i", 0.0176, 0.3862, 0.6471]]}}, "values": {"formation_energy_eV_per_atom": -3.093, "energy_above_hull_meV_per_atom": 101, "cohesive_energy_eV_per_atom": 6.78, "band_gap_eV": 3.92, "gap_is_direct": false, "least_direct_gap_eV": 4.01, "density_g_per_cm3": 6.93, "volume_Å3_per_atom": 14.53, "magnetic_order": "none", "formation_energy_with_spin_orbit_eV_per_atom": -3.085, "band_gap_with_spin_orbit_eV": 3.84, "least_direct_gap_with_spin_orbit_eV": 3.9, "dimensions_of_bonding": 3, "is_polar": false, "nearest_neighbours_Å": {"W–O": 1.92, "Hf–O": 2.07, "Sr–O": 2.55}, "neighbours": {"Sr": "6 O at 2.55 Å [SrO₆ octahedron]", "Hf": "6 O at 2.07 Å [HfO₆ octahedron, angles 75 to 96°]", "W": "6 O at 1.92 Å [WO₆ octahedron, angles 82 to 96°]", "O": "1 W at 1.92 Å, 1 Hf at 2.07 Å (W–O–Hf 101°) and 1 Sr at 2.55 Å"}, "shortest_distances_of_other_pairs_Å": {"Hf–W": 3.09}, "lowest_mixture_of_other_formulas": [{"formula": "SrWO4", "space_group": "I4_1/a", "share_of_atoms": 0.667, "formation_energy_eV_per_atom": -2.89, "structure_is_from": "the Materials Project"}, {"formula": "HfO2", "space_group": "P2_1/c", "share_of_atoms": 0.333, "formation_energy_eV_per_atom": -3.802, "structure_is_from": "the Materials Project"}], "energy_above_that_mixture_meV_per_atom": 101}, "notes_on_the_results": {"notes": ["Through its 6 O, Sr shares corners with 6 Hf and 6 W. Through its 6 O, Hf shares edges with 3 W, and corners with 6 Sr. Through its 6 O, W shares edges with 3 Hf, and corners with 6 Sr.", "No moments survive from a start with parallel spins.", "The band gap is indirect, from M to Γ. The least direct gap lies at Γ."]}, "run_times": {"relaxation_and_ground_state": ["The learned potential PET-MAD, first guess at the structure, which DFT may not use (18 atoms): 10 s on 4 vCPUs (Intel Xeon).", "r²SCAN single point, 3 runs (18 atoms): from 8 s (32 k-points) to 19 s (48 k-points, spin-polarised) on 4 vCPUs (AMD EPYC), summing to 43 s.", "r²SCAN relaxation (18 atoms, 48 k-points, 6 steps): 18 s on 4 vCPUs (AMD EPYC).", "r²SCAN single point with band energies, 2 runs (18 atoms, 48 k-points): 12 s (bands at 9 k-points) and 18 s (bands at 36 k-points) on 4 vCPUs (AMD EPYC).", "r²SCAN+SOC single point with band energies (18 atoms, 32 k-points, bands at 8 k-points): 10 s on 16 vCPUs (AMD EPYC).", "Together these used 9.4 vCPU-minutes."]}}